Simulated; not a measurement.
{"series": "abstraction by a radical, as the reaction changes (crystal: diamond; face: (111); cover of the other sites: H; other atom's group: H; at a surface C atom)", "what_changes": "the reaction", "about": "These values are gathered from the members' own records, and the series may have further members that aren't given here. A pair of members is compared in the methods that have both. The methods disagree on it if two put it in opposite orders, each by more than any stated margin, and it's otherwise too close to tell if one is within that margin. Signs are counted likewise. A percentage is null where the mean size is within the margin. Agreement between methods doesn't show that they're right.", "quantities": [{"quantity": "the barrier from the lowest earlier minimum on the surface to the saddle, in eV", "methods_and_checks": ["Plane-wave PAW DFT on slabs in the DFT code, with no zero-point terms. A learned potential proposed the structures, r²SCAN+rVV10 converged them, and any other method is a single point on those. This sort of step missed our check against measurements. Against 3 measured activation energies for an H atom to take hydrogen from silicon or diamond, with zero-point terms added and the lowest of our mechanisms for each, r²SCAN+rVV10 was off by 0.15 eV on average (131% of their mean size), and too low in each. Most of that error is diamond's, as silicon has almost no barrier. RPBE has no dispersion term, so can put a state that dispersion binds, as it does a large adsorbed molecule, far too high. The methods' agreement is therefore also counted without it. A value “on a cluster” is a hybrid's on the slab, corrected to the named method on a cluster that is cut from it, and so isn't independent of that hybrid's."], "members": [{"member": "H(g) + CH₃* → CH₂* + H₂(g)", "r²SCAN+rVV10": 0.32, "CCSD(T) on a cluster": 0.56, "HSE06-D3(BJ)": 0.4, "rev-vdW-DF2": 0.27, "RPBE": 0.26, "ωB97M-V on a cluster": 0.51}, {"member": "H(g) + CH₃* → CH₄(g)", "r²SCAN+rVV10": 0.98, "CCSD(T) on a cluster": 1.35, "HSE06-D3(BJ)": 1.2, "rev-vdW-DF2": 0.91, "RPBE": 0.97, "ωB97M-V": 1.36}, {"member": "H(g) + Cl* → HCl(g)", "note": "A path with no barrier was found."}, {"member": "H(g) + F* → HF(g)", "note": "Its radical was aimed by rule.", "r²SCAN+rVV10": 0.67, "CCSD(T) on a cluster": 1.13, "HSE06-D3(BJ)": 0.92, "rev-vdW-DF2": 0.52, "RPBE": 0.62, "ωB97M-V": 1.03}, {"member": "H(g) + NH₂* → NH* + H₂(g)", "r²SCAN+rVV10": 0.34, "CCSD(T) on a cluster": 0.6, "HSE06-D3(BJ)": 0.4, "rev-vdW-DF2": 0.24, "RPBE": 0.21, "ωB97M-V on a cluster": 0.51}, {"member": "H(g) + SiH₂Cl* → SiH₂* + HCl(g)", "r²SCAN+rVV10": 0.43, "CCSD(T) on a cluster": 0.67, "HSE06-D3(BJ)": 0.51, "rev-vdW-DF2": 0.31, "RPBE": 0.25, "ωB97M-V": 0.67}, {"member": "H(g) + SiH₃* → SiH₂* + H₂(g)", "note": "Its radical was aimed by rule.", "r²SCAN+rVV10": 0.02, "CCSD(T) on a cluster": -0.05, "HSE06-D3(BJ)": -0.02, "rev-vdW-DF2": 0.02, "RPBE": 0.0, "ωB97M-V": -0.03}], "agreement": {"margin": 0.03, "all methods but CCSD(T) on a cluster and RPBE and ωB97M-V on a cluster": {"on_each_member's_sign": {"agree": 5, "disagree": 0, "too_close_to_tell": 1}, "on_each_pair's_order": {"agree": 14, "disagree": 0, "too_close_to_tell": 1}}, "all methods": {"on_each_member's_sign": {"agree": 5, "disagree": 0, "too_close_to_tell": 1}, "on_each_pair's_order": {"agree": 13, "disagree": 1, "too_close_to_tell": 1}}, "HSE06-D3(BJ) against r²SCAN+rVV10": {"on_each_member's_sign": {"agree": 5, "disagree": 0, "too_close_to_tell": 1}, "on_each_pair's_order": {"agree": 14, "disagree": 0, "too_close_to_tell": 1}, "mean_difference": 0.108, "mean_absolute_difference_as_percent_of_the_mean_size": 26.4, "mean_absolute_difference_in_changes_between_members_as_percent_of_their_mean_size": 32.5}, "rev-vdW-DF2 against r²SCAN+rVV10": {"on_each_member's_sign": {"agree": 5, "disagree": 0, "too_close_to_tell": 1}, "on_each_pair's_order": {"agree": 14, "disagree": 0, "too_close_to_tell": 1}, "mean_difference": -0.0817, "mean_absolute_difference_as_percent_of_the_mean_size": 17.8, "mean_absolute_difference_in_changes_between_members_as_percent_of_their_mean_size": 16.7}, "ωB97M-V against r²SCAN+rVV10": {"on_each_member's_sign": {"agree": 3, "disagree": 0, "too_close_to_tell": 1}, "on_each_pair's_order": {"agree": 6, "disagree": 0}, "mean_difference": 0.233, "mean_absolute_difference_as_percent_of_the_mean_size": 49.0, "mean_absolute_difference_in_changes_between_members_as_percent_of_their_mean_size": 45.2}, "CCSD(T) on a cluster against r²SCAN+rVV10": {"on_each_member's_sign": {"agree": 5, "disagree": 0, "too_close_to_tell": 1}, "on_each_pair's_order": {"agree": 14, "disagree": 0, "too_close_to_tell": 1}, "mean_difference": 0.25, "mean_absolute_difference_as_percent_of_the_mean_size": 59.4, "mean_absolute_difference_in_changes_between_members_as_percent_of_their_mean_size": 51.5}, "RPBE against r²SCAN+rVV10": {"on_each_member's_sign": {"agree": 5, "disagree": 0, "too_close_to_tell": 1}, "on_each_pair's_order": {"agree": 13, "disagree": 0, "too_close_to_tell": 2}, "mean_difference": -0.075, "mean_absolute_difference_as_percent_of_the_mean_size": 16.3, "mean_absolute_difference_in_changes_between_members_as_percent_of_their_mean_size": 20.0}, "ωB97M-V on a cluster against r²SCAN+rVV10": {"on_each_member's_sign": {"agree": 2, "disagree": 0}, "on_each_pair's_order": {"agree": 0, "disagree": 0, "too_close_to_tell": 1}, "mean_difference": 0.18, "mean_absolute_difference_as_percent_of_the_mean_size": 54.5, "mean_absolute_difference_in_changes_between_members_as_percent_of_their_mean_size": null}}}, {"quantity": "the largest rise on the whole way from the reactants to the products, any desorption included, in eV", "methods_and_checks": ["Plane-wave PAW DFT on slabs in the DFT code, with no zero-point terms. A learned potential proposed the structures, r²SCAN+rVV10 converged them, and any other method is a single point on those. This sort of step missed our check against measurements. Against 3 measured activation energies for an H atom to take hydrogen from silicon or diamond, with zero-point terms added and the lowest of our mechanisms for each, r²SCAN+rVV10 was off by 0.15 eV on average (131% of their mean size), and too low in each. Most of that error is diamond's, as silicon has almost no barrier. RPBE has no dispersion term, so can put a state that dispersion binds, as it does a large adsorbed molecule, far too high. The methods' agreement is therefore also counted without it. A value “on a cluster” is a hybrid's on the slab, corrected to the named method on a cluster that is cut from it, and so isn't independent of that hybrid's."], "members": [{"member": "H(g) + CH₃* → CH₂* + H₂(g)", "r²SCAN+rVV10": 0.32, "CCSD(T) on a cluster": 0.56, "HSE06-D3(BJ)": 0.4, "rev-vdW-DF2": 0.27, "RPBE": 0.34, "ωB97M-V on a cluster": 0.51}, {"member": "H(g) + CH₃* → CH₄(g)", "r²SCAN+rVV10": 0.98, "CCSD(T) on a cluster": 1.35, "HSE06-D3(BJ)": 1.2, "rev-vdW-DF2": 0.91, "RPBE": 0.97, "ωB97M-V": 1.36}, {"member": "H(g) + Cl* → HCl(g)", "note": "No saddle was found.", "r²SCAN+rVV10": 0.19, "CCSD(T) on a cluster": 0.21, "HSE06-D3(BJ)": 0.19, "rev-vdW-DF2": 0.19, "RPBE": 0.04, "ωB97M-V": 0.21}, {"member": "H(g) + F* → HF(g)", "note": "Its radical was aimed by rule.", "r²SCAN+rVV10": 0.67, "CCSD(T) on a cluster": 1.13, "HSE06-D3(BJ)": 0.92, "rev-vdW-DF2": 0.52, "RPBE": 0.66, "ωB97M-V": 1.05}, {"member": "H(g) + NH₂* → NH* + H₂(g)", "r²SCAN+rVV10": 0.34, "CCSD(T) on a cluster": 0.61, "HSE06-D3(BJ)": 0.41, "rev-vdW-DF2": 0.24, "RPBE": 0.28, "ωB97M-V on a cluster": 0.56}, {"member": "H(g) + SiH₂Cl* → SiH₂* + HCl(g)", "r²SCAN+rVV10": 0.43, "CCSD(T) on a cluster": 0.69, "HSE06-D3(BJ)": 0.51, "rev-vdW-DF2": 0.31, "RPBE": 0.33, "ωB97M-V": 0.7}, {"member": "H(g) + SiH₃* → SiH₂* + H₂(g)", "note": "Its radical was aimed by rule.", "r²SCAN+rVV10": 0.04, "CCSD(T) on a cluster": 0.07, "HSE06-D3(BJ)": 0.06, "rev-vdW-DF2": 0.05, "RPBE": 0.09, "ωB97M-V": 0.08}], "agreement": {"margin": 0.03, "all methods but CCSD(T) on a cluster and RPBE and ωB97M-V on a cluster": {"on_each_member's_sign": {"agree": 7, "disagree": 0}, "on_each_pair's_order": {"agree": 20, "disagree": 0, "too_close_to_tell": 1}}, "all methods": {"on_each_member's_sign": {"agree": 7, "disagree": 0}, "on_each_pair's_order": {"agree": 18, "disagree": 2, "too_close_to_tell": 1}}, "HSE06-D3(BJ) against r²SCAN+rVV10": {"on_each_member's_sign": {"agree": 7, "disagree": 0}, "on_each_pair's_order": {"agree": 20, "disagree": 0, "too_close_to_tell": 1}, "mean_difference": 0.103, "mean_absolute_difference_as_percent_of_the_mean_size": 24.2, "mean_absolute_difference_in_changes_between_members_as_percent_of_their_mean_size": 29.8}, "rev-vdW-DF2 against r²SCAN+rVV10": {"on_each_member's_sign": {"agree": 7, "disagree": 0}, "on_each_pair's_order": {"agree": 20, "disagree": 0, "too_close_to_tell": 1}, "mean_difference": -0.0686, "mean_absolute_difference_as_percent_of_the_mean_size": 16.8, "mean_absolute_difference_in_changes_between_members_as_percent_of_their_mean_size": 19.8}, "ωB97M-V against r²SCAN+rVV10": {"on_each_member's_sign": {"agree": 5, "disagree": 0}, "on_each_pair's_order": {"agree": 10, "disagree": 0}, "mean_difference": 0.218, "mean_absolute_difference_as_percent_of_the_mean_size": 47.2, "mean_absolute_difference_in_changes_between_members_as_percent_of_their_mean_size": 44.9}, "CCSD(T) on a cluster against r²SCAN+rVV10": {"on_each_member's_sign": {"agree": 7, "disagree": 0}, "on_each_pair's_order": {"agree": 20, "disagree": 0, "too_close_to_tell": 1}, "mean_difference": 0.236, "mean_absolute_difference_as_percent_of_the_mean_size": 55.6, "mean_absolute_difference_in_changes_between_members_as_percent_of_their_mean_size": 52.2}, "RPBE against r²SCAN+rVV10": {"on_each_member's_sign": {"agree": 7, "disagree": 0}, "on_each_pair's_order": {"agree": 18, "disagree": 1, "too_close_to_tell": 2}, "mean_difference": -0.0371, "mean_absolute_difference_as_percent_of_the_mean_size": 13.5, "mean_absolute_difference_in_changes_between_members_as_percent_of_their_mean_size": 22.9}, "ωB97M-V on a cluster against r²SCAN+rVV10": {"on_each_member's_sign": {"agree": 2, "disagree": 0}, "on_each_pair's_order": {"agree": 0, "disagree": 0, "too_close_to_tell": 1}, "mean_difference": 0.205, "mean_absolute_difference_as_percent_of_the_mean_size": 62.1, "mean_absolute_difference_in_changes_between_members_as_percent_of_their_mean_size": null}}}, {"quantity": "the saddle's energy from the gas, in eV", "methods_and_checks": ["Plane-wave PAW DFT on slabs in the DFT code, with no zero-point terms. A learned potential proposed the structures, r²SCAN+rVV10 converged them, and any other method is a single point on those. This sort of step missed our check against measurements. Against 3 measured activation energies for an H atom to take hydrogen from silicon or diamond, with zero-point terms added and the lowest of our mechanisms for each, r²SCAN+rVV10 was off by 0.15 eV on average (131% of their mean size), and too low in each. Most of that error is diamond's, as silicon has almost no barrier. RPBE has no dispersion term, so can put a state that dispersion binds, as it does a large adsorbed molecule, far too high. The methods' agreement is therefore also counted without it. A value “on a cluster” is a hybrid's on the slab, corrected to the named method on a cluster that is cut from it, and so isn't independent of that hybrid's."], "members": [{"member": "H(g) + CH₃* → CH₂* + H₂(g)", "r²SCAN+rVV10": 0.21, "CCSD(T) on a cluster": 0.53, "HSE06-D3(BJ)": 0.37, "rev-vdW-DF2": 0.14, "RPBE": 0.34, "ωB97M-V on a cluster": 0.51}, {"member": "H(g) + CH₃* → CH₄(g)", "r²SCAN+rVV10": 0.95, "CCSD(T) on a cluster": 1.33, "HSE06-D3(BJ)": 1.19, "rev-vdW-DF2": 0.87, "RPBE": 0.99, "ωB97M-V": 1.38}, {"member": "H(g) + Cl* → HCl(g)", "note": "A path with no barrier was found."}, {"member": "H(g) + F* → HF(g)", "note": "Its radical was aimed by rule.", "r²SCAN+rVV10": 0.63, "CCSD(T) on a cluster": 1.11, "HSE06-D3(BJ)": 0.9, "rev-vdW-DF2": 0.48, "RPBE": 0.66, "ωB97M-V": 1.05}, {"member": "H(g) + NH₂* → NH* + H₂(g)", "r²SCAN+rVV10": 0.19, "CCSD(T) on a cluster": 0.61, "HSE06-D3(BJ)": 0.41, "rev-vdW-DF2": 0.08, "RPBE": 0.28, "ωB97M-V on a cluster": 0.56}, {"member": "H(g) + SiH₂Cl* → SiH₂* + HCl(g)", "r²SCAN+rVV10": 0.32, "CCSD(T) on a cluster": 0.69, "HSE06-D3(BJ)": 0.48, "rev-vdW-DF2": 0.19, "RPBE": 0.33, "ωB97M-V": 0.7}, {"member": "H(g) + SiH₃* → SiH₂* + H₂(g)", "note": "Its radical was aimed by rule.", "r²SCAN+rVV10": -0.1, "CCSD(T) on a cluster": 0.02, "HSE06-D3(BJ)": -0.01, "rev-vdW-DF2": -0.1, "RPBE": 0.09, "ωB97M-V": 0.06}], "agreement": {"margin": 0.03, "all methods but CCSD(T) on a cluster and RPBE and ωB97M-V on a cluster": {"on_each_member's_sign": {"agree": 5, "disagree": 1}, "on_each_pair's_order": {"agree": 14, "disagree": 1}}, "all methods": {"on_each_member's_sign": {"agree": 5, "disagree": 1}, "on_each_pair's_order": {"agree": 13, "disagree": 1, "too_close_to_tell": 1}}, "HSE06-D3(BJ) against r²SCAN+rVV10": {"on_each_member's_sign": {"agree": 5, "disagree": 0, "too_close_to_tell": 1}, "on_each_pair's_order": {"agree": 14, "disagree": 0, "too_close_to_tell": 1}, "mean_difference": 0.19, "mean_absolute_difference_as_percent_of_the_mean_size": 47.5, "mean_absolute_difference_in_changes_between_members_as_percent_of_their_mean_size": 18.0}, "rev-vdW-DF2 against r²SCAN+rVV10": {"on_each_member's_sign": {"agree": 6, "disagree": 0}, "on_each_pair's_order": {"agree": 14, "disagree": 0, "too_close_to_tell": 1}, "mean_difference": -0.09, "mean_absolute_difference_as_percent_of_the_mean_size": 22.5, "mean_absolute_difference_in_changes_between_members_as_percent_of_their_mean_size": 14.4}, "ωB97M-V against r²SCAN+rVV10": {"on_each_member's_sign": {"agree": 3, "disagree": 1}, "on_each_pair's_order": {"agree": 6, "disagree": 0}, "mean_difference": 0.347, "mean_absolute_difference_as_percent_of_the_mean_size": 69.5, "mean_absolute_difference_in_changes_between_members_as_percent_of_their_mean_size": 24.6}, "CCSD(T) on a cluster against r²SCAN+rVV10": {"on_each_member's_sign": {"agree": 5, "disagree": 0, "too_close_to_tell": 1}, "on_each_pair's_order": {"agree": 14, "disagree": 0, "too_close_to_tell": 1}, "mean_difference": 0.348, "mean_absolute_difference_as_percent_of_the_mean_size": 87.1, "mean_absolute_difference_in_changes_between_members_as_percent_of_their_mean_size": 31.6}, "RPBE against r²SCAN+rVV10": {"on_each_member's_sign": {"agree": 5, "disagree": 1}, "on_each_pair's_order": {"agree": 13, "disagree": 0, "too_close_to_tell": 2}, "mean_difference": 0.0817, "mean_absolute_difference_as_percent_of_the_mean_size": 20.4, "mean_absolute_difference_in_changes_between_members_as_percent_of_their_mean_size": 18.7}, "ωB97M-V on a cluster against r²SCAN+rVV10": {"on_each_member's_sign": {"agree": 2, "disagree": 0}, "on_each_pair's_order": {"agree": 0, "disagree": 0, "too_close_to_tell": 1}, "mean_difference": 0.335, "mean_absolute_difference_as_percent_of_the_mean_size": 167.5, "mean_absolute_difference_in_changes_between_members_as_percent_of_their_mean_size": null}}}, {"quantity": "the adsorption energy, in eV", "methods_and_checks": ["Plane-wave PAW DFT on slabs in the DFT code, with no zero-point terms. A learned potential proposed the structures, r²SCAN+rVV10 converged them, and any other method is a single point on those. This sort of step missed our check against measurements. Against 3 measured activation energies for an H atom to take hydrogen from silicon or diamond, with zero-point terms added and the lowest of our mechanisms for each, r²SCAN+rVV10 was off by 0.15 eV on average (131% of their mean size), and too low in each. Most of that error is diamond's, as silicon has almost no barrier. RPBE has no dispersion term, so can put a state that dispersion binds, as it does a large adsorbed molecule, far too high. The methods' agreement is therefore also counted without it. A value “on a cluster” is a hybrid's on the slab, corrected to the named method on a cluster that is cut from it, and so isn't independent of that hybrid's."], "members": [{"member": "H(g) + CH₃* → CH₂* + H₂(g)", "r²SCAN+rVV10": -0.12, "CCSD(T) on a cluster": -0.02, "HSE06-D3(BJ)": -0.03, "rev-vdW-DF2": -0.13, "RPBE": 0.07, "ωB97M-V on a cluster": 0.0}, {"member": "H(g) + CH₃* → CH₄(g)", "r²SCAN+rVV10": -0.03, "CCSD(T) on a cluster": -0.02, "HSE06-D3(BJ)": -0.01, "rev-vdW-DF2": -0.03, "RPBE": 0.02, "ωB97M-V": 0.02}, {"member": "H(g) + Cl* → HCl(g)", "r²SCAN+rVV10": -0.05, "CCSD(T) on a cluster": 0.01, "HSE06-D3(BJ)": 0.0, "rev-vdW-DF2": -0.05, "RPBE": 0.04, "ωB97M-V": 0.06}, {"member": "H(g) + F* → HF(g)", "note": "Its radical was aimed by rule.", "r²SCAN+rVV10": -0.04, "CCSD(T) on a cluster": -0.01, "HSE06-D3(BJ)": -0.01, "rev-vdW-DF2": -0.04, "RPBE": 0.03, "ωB97M-V": 0.01}, {"member": "H(g) + NH₂* → NH* + H₂(g)", "r²SCAN+rVV10": -0.14, "CCSD(T) on a cluster": 0.01, "HSE06-D3(BJ)": 0.0, "rev-vdW-DF2": -0.17, "RPBE": 0.07, "ωB97M-V on a cluster": 0.04}, {"member": "H(g) + SiH₂Cl* → SiH₂* + HCl(g)", "r²SCAN+rVV10": -0.11, "CCSD(T) on a cluster": 0.02, "HSE06-D3(BJ)": -0.03, "rev-vdW-DF2": -0.12, "RPBE": 0.08, "ωB97M-V": 0.03}, {"member": "H(g) + SiH₃* → SiH₂* + H₂(g)", "note": "Its radical was aimed by rule.", "r²SCAN+rVV10": -0.11, "CCSD(T) on a cluster": 0.07, "HSE06-D3(BJ)": 0.01, "rev-vdW-DF2": -0.13, "RPBE": 0.09, "ωB97M-V": 0.08}], "agreement": {"margin": 0.03, "all methods but CCSD(T) on a cluster and RPBE and ωB97M-V on a cluster": {"on_each_member's_sign": {"agree": 0, "disagree": 2, "too_close_to_tell": 5}, "on_each_pair's_order": {"agree": 0, "disagree": 2, "too_close_to_tell": 19}}, "all methods": {"on_each_member's_sign": {"agree": 0, "disagree": 5, "too_close_to_tell": 2}, "on_each_pair's_order": {"agree": 0, "disagree": 11, "too_close_to_tell": 10}}, "HSE06-D3(BJ) against r²SCAN+rVV10": {"on_each_member's_sign": {"agree": 0, "disagree": 0, "too_close_to_tell": 7}, "on_each_pair's_order": {"agree": 0, "disagree": 0, "too_close_to_tell": 21}, "mean_difference": 0.0757, "mean_absolute_difference_as_percent_of_the_mean_size": 88.3, "mean_absolute_difference_in_changes_between_members_as_percent_of_their_mean_size": 105.5}, "rev-vdW-DF2 against r²SCAN+rVV10": {"on_each_member's_sign": {"agree": 6, "disagree": 0, "too_close_to_tell": 1}, "on_each_pair's_order": {"agree": 12, "disagree": 0, "too_close_to_tell": 9}, "mean_difference": -0.01, "mean_absolute_difference_as_percent_of_the_mean_size": 11.7, "mean_absolute_difference_in_changes_between_members_as_percent_of_their_mean_size": 25.5}, "ωB97M-V against r²SCAN+rVV10": {"on_each_member's_sign": {"agree": 0, "disagree": 2, "too_close_to_tell": 3}, "on_each_pair's_order": {"agree": 0, "disagree": 2, "too_close_to_tell": 8}, "mean_difference": 0.108, "mean_absolute_difference_as_percent_of_the_mean_size": 158.8, "mean_absolute_difference_in_changes_between_members_as_percent_of_their_mean_size": 160.9}, "CCSD(T) on a cluster against r²SCAN+rVV10": {"on_each_member's_sign": {"agree": 0, "disagree": 1, "too_close_to_tell": 6}, "on_each_pair's_order": {"agree": 0, "disagree": 4, "too_close_to_tell": 17}, "mean_difference": 0.0943, "mean_absolute_difference_as_percent_of_the_mean_size": 110.0, "mean_absolute_difference_in_changes_between_members_as_percent_of_their_mean_size": 149.1}, "RPBE against r²SCAN+rVV10": {"on_each_member's_sign": {"agree": 0, "disagree": 5, "too_close_to_tell": 2}, "on_each_pair's_order": {"agree": 0, "disagree": 10, "too_close_to_tell": 11}, "mean_difference": 0.143, "mean_absolute_difference_as_percent_of_the_mean_size": 166.7, "mean_absolute_difference_in_changes_between_members_as_percent_of_their_mean_size": 152.7}, "ωB97M-V on a cluster against r²SCAN+rVV10": {"on_each_member's_sign": {"agree": 0, "disagree": 1, "too_close_to_tell": 1}, "on_each_pair's_order": {"agree": 0, "disagree": 0, "too_close_to_tell": 1}, "mean_difference": 0.15, "mean_absolute_difference_as_percent_of_the_mean_size": 115.4, "mean_absolute_difference_in_changes_between_members_as_percent_of_their_mean_size": null}}}, {"quantity": "the reaction energy, in eV", "methods_and_checks": ["Plane-wave PAW DFT on slabs in the DFT code, with no zero-point terms. A learned potential proposed the structures, r²SCAN+rVV10 converged them, and any other method is a single point on those. This sort of step missed our check against measurements. Against 3 measured activation energies for an H atom to take hydrogen from silicon or diamond, with zero-point terms added and the lowest of our mechanisms for each, r²SCAN+rVV10 was off by 0.15 eV on average (131% of their mean size), and too low in each. Most of that error is diamond's, as silicon has almost no barrier. RPBE has no dispersion term, so can put a state that dispersion binds, as it does a large adsorbed molecule, far too high. The methods' agreement is therefore also counted without it. A value “on a cluster” is a hybrid's on the slab, corrected to the named method on a cluster that is cut from it, and so isn't independent of that hybrid's."], "members": [{"member": "H(g) + CH₃* → CH₂* + H₂(g)", "r²SCAN+rVV10": -0.34, "CCSD(T) on a cluster": -0.18, "HSE06-D3(BJ)": -0.13, "rev-vdW-DF2": -0.34, "RPBE": -0.36, "ωB97M-V on a cluster": -0.15}, {"member": "H(g) + CH₃* → CH₄(g)", "r²SCAN+rVV10": -1.26, "CCSD(T) on a cluster": -0.94, "HSE06-D3(BJ)": -1.07, "rev-vdW-DF2": -1.21, "RPBE": -1.78, "ωB97M-V": -0.95}, {"member": "H(g) + Cl* → HCl(g)", "r²SCAN+rVV10": -0.87, "CCSD(T) on a cluster": -0.66, "HSE06-D3(BJ)": -0.75, "rev-vdW-DF2": -0.85, "RPBE": -1.34, "ωB97M-V": -0.65}, {"member": "H(g) + F* → HF(g)", "note": "Its radical was aimed by rule.", "r²SCAN+rVV10": -0.88, "CCSD(T) on a cluster": -0.8, "HSE06-D3(BJ)": -0.89, "rev-vdW-DF2": -0.92, "RPBE": -1.2, "ωB97M-V": -0.71}, {"member": "H(g) + NH₂* → NH* + H₂(g)", "r²SCAN+rVV10": -0.31, "CCSD(T) on a cluster": -0.15, "HSE06-D3(BJ)": -0.1, "rev-vdW-DF2": -0.35, "RPBE": -0.39, "ωB97M-V on a cluster": -0.12}, {"member": "H(g) + SiH₂Cl* → SiH₂* + HCl(g)", "r²SCAN+rVV10": -0.04, "CCSD(T) on a cluster": 0.05, "HSE06-D3(BJ)": 0.02, "rev-vdW-DF2": -0.17, "RPBE": -0.36, "ωB97M-V": 0.14}, {"member": "H(g) + SiH₃* → SiH₂* + H₂(g)", "note": "Its radical was aimed by rule.", "r²SCAN+rVV10": -0.81, "CCSD(T) on a cluster": -0.67, "HSE06-D3(BJ)": -0.7, "rev-vdW-DF2": -0.91, "RPBE": -0.89, "ωB97M-V": -0.6}], "agreement": {"margin": 0.03, "all methods but CCSD(T) on a cluster and RPBE and ωB97M-V on a cluster": {"on_each_member's_sign": {"agree": 6, "disagree": 1}, "on_each_pair's_order": {"agree": 17, "disagree": 1, "too_close_to_tell": 3}}, "all methods": {"on_each_member's_sign": {"agree": 6, "disagree": 1}, "on_each_pair's_order": {"agree": 15, "disagree": 2, "too_close_to_tell": 4}}, "HSE06-D3(BJ) against r²SCAN+rVV10": {"on_each_member's_sign": {"agree": 6, "disagree": 0, "too_close_to_tell": 1}, "on_each_pair's_order": {"agree": 19, "disagree": 0, "too_close_to_tell": 2}, "mean_difference": 0.127, "mean_absolute_difference_as_percent_of_the_mean_size": 20.2, "mean_absolute_difference_in_changes_between_members_as_percent_of_their_mean_size": 19.5}, "rev-vdW-DF2 against r²SCAN+rVV10": {"on_each_member's_sign": {"agree": 7, "disagree": 0}, "on_each_pair's_order": {"agree": 17, "disagree": 1, "too_close_to_tell": 3}, "mean_difference": -0.0343, "mean_absolute_difference_as_percent_of_the_mean_size": 8.4, "mean_absolute_difference_in_changes_between_members_as_percent_of_their_mean_size": 15.4}, "ωB97M-V against r²SCAN+rVV10": {"on_each_member's_sign": {"agree": 4, "disagree": 1}, "on_each_pair's_order": {"agree": 9, "disagree": 0, "too_close_to_tell": 1}, "mean_difference": 0.218, "mean_absolute_difference_as_percent_of_the_mean_size": 28.2, "mean_absolute_difference_in_changes_between_members_as_percent_of_their_mean_size": 12.7}, "CCSD(T) on a cluster against r²SCAN+rVV10": {"on_each_member's_sign": {"agree": 6, "disagree": 1}, "on_each_pair's_order": {"agree": 18, "disagree": 0, "too_close_to_tell": 3}, "mean_difference": 0.166, "mean_absolute_difference_as_percent_of_the_mean_size": 25.7, "mean_absolute_difference_in_changes_between_members_as_percent_of_their_mean_size": 18.4}, "RPBE against r²SCAN+rVV10": {"on_each_member's_sign": {"agree": 7, "disagree": 0}, "on_each_pair's_order": {"agree": 17, "disagree": 0, "too_close_to_tell": 4}, "mean_difference": -0.259, "mean_absolute_difference_as_percent_of_the_mean_size": 40.1, "mean_absolute_difference_in_changes_between_members_as_percent_of_their_mean_size": 47.3}, "ωB97M-V on a cluster against r²SCAN+rVV10": {"on_each_member's_sign": {"agree": 2, "disagree": 0}, "on_each_pair's_order": {"agree": 0, "disagree": 0, "too_close_to_tell": 1}, "mean_difference": 0.19, "mean_absolute_difference_as_percent_of_the_mean_size": 58.5, "mean_absolute_difference_in_changes_between_members_as_percent_of_their_mean_size": 0.0}}}]}